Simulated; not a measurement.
{"formula": "Y4PS3", "space_group": "Cmmm", "property": "relaxed structure and formation energy", "method": {"name": "r²SCAN", "program": "dft", "known_error": "On compounds other than oxides and halides in our tests, it missed measured formation enthalpies by 0.06 eV per atom and volumes by 1.6% on average. Its competing phases and elements may have used any of our builds. Put on one zero, their energies agreed within 0.13 meV per atom in nine of ten, but about one magnetic run in fifty ended in another state."}, "notes": ["A learned potential took the relaxation's first steps, and DFT finished it. No distortion of lower symmetry was looked for, except any that an order of spins or orbitals brings, so the crystal may be unstable against one.", "The hull is built from a list of measured and predicted phases of these elements, in the same method. Most of those were relaxed by a learned potential and then loosely by DFT, which in a few left the potential's cell as it was.", "In our tests the cohesive energies of 22 transition metals missed by 0.4 eV per atom on average, and a compound carries its elements' errors in proportion.", "The states at the Fermi level are averaged over about 0.1 eV.", "A label such as Y1 counts that element's sites, in the structure's order.", "The formation energy is relative to hcp Y (ferromagnetic in r²SCAN, unlike the real metal; the moments lower that metal by about 40 meV per Y atom), black P (measured enthalpies usually start from red P or else from white P, which lies higher) and orthorhombic S₈."], "values": {"formation_energy_eV_per_atom": -2.213, "energy_above_hull_meV_per_atom": 1, "cohesive_energy_eV_per_atom": 5.8, "band_gap_eV": 0.0, "states_at_fermi_level_per_eV_per_atom": 0.4, "unenhanced_sommerfeld_coefficient_mJ_per_K2_per_mol_of_atoms": 0.94, "density_g_per_cm3": 4.64, "volume_Å3_per_atom": 21.61, "magnetic_order": "none", "dimensions_of_bonding": 3, "is_polar": false, "nearest_neighbours_Å": {"Y–P": 2.73, "Y–S": 2.79}, "neighbours": {"Y1": "2 P at 2.74 Å and 4 S (2 at 2.79 and 2 at 2.83 Å) [YP₂S₄ octahedron]", "Y2": "1 P at 2.73 Å and 5 S (4 at 2.79 and 1 at 2.84 Å) [YPS₅ octahedron]", "P": "6 Y (2 at 2.73 and 4 at 2.74 Å)", "S1": "6 Y (4 at 2.83 and 2 at 2.84 Å)", "S2": "6 Y at 2.79 Å"}, "shortest_distances_of_other_pairs_Å": {"Y–Y": 3.82}, "lowest_mixture_of_other_formulas": [{"formula": "Y3PS2", "space_group": "Immm", "share_of_atoms": 0.5, "formation_energy_eV_per_atom": -2.194, "structure_is_from": "Alexandria"}, {"formula": "Y6PS5", "space_group": "C2/m", "share_of_atoms": 0.5, "formation_energy_eV_per_atom": -2.235, "structure_is_from": "Alexandria"}], "energy_above_that_mixture_meV_per_atom": 1}, "structure": {"cell": {"a": 7.881, "b": 11.144, "c": 3.936}, "sites": [["Y", "4g", 0.2579, 0, 0], ["Y", "4j", 0, 0.2547, 0.5], ["P", "2c", 0.5, 0, 0.5], ["S", "2d", 0, 0, 0.5], ["S", "4e", 0.25, 0.25, 0]], "relaxed_in": "r²SCAN", "before_relaxation": {"source": "a guess, made by putting other elements into another crystal's structure, and relaxing or resizing it with learned potentials", "space_group": "Cmmm", "cell": {"a": 7.922, "b": 11.139, "c": 3.92}, "sites": [["Y", "4g", 0.2567, 0, 0], ["Y", "4j", 0, 0.2539, 0.5], ["P", "2c", 0.5, 0, 0.5], ["S", "2d", 0, 0, 0.5], ["S", "4e", 0.25, 0.25, 0]]}}, "notes_on_the_results": {"notes": ["Through its 2 P and 4 S, Y1 shares edges with 12 Y, and corners with 6 Y (Y–P/S–Y 180°). Through its 1 P and 5 S, Y2 shares edges with 12 Y, and corners with 6 Y (Y–P/S–Y 180°).", "Another structure of this formula, one from Alexandria in space group I4/mmm, lies 3 meV per atom below the crystal, which counts as a tie, and has nearly the same volume.", "The relaxed crystal is itself among the listed phases, one built by analogy with a form of Y₄PSe₃.", "No lower state came from starting with parallel spins."]}, "run_times": {"relaxation_and_ground_state": ["The learned potential PET-MAD, first guess at the structure, which DFT may not use (8 atoms): 9 s on 4 vCPUs (Intel Xeon).", "r²SCAN single point, 5 runs (8 atoms): from 6 s (225 k-points, light settings) to 27 s (225 k-points, spin-polarised, light settings) on 4 vCPUs (Intel Xeon), summing to 65 s.", "r²SCAN relaxation (8 atoms, 240 k-points, 4 steps): 14 s on 16 vCPUs (Intel Xeon).", "r²SCAN single point with band energies (8 atoms, 250 k-points, bands at 198 k-points): 8 s on 16 vCPUs (AMD EPYC).", "Together these used 11 vCPU-minutes."]}}